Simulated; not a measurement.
{"step": "CO2* → CO* + O*", "covered_by": "O*, 16 in the cell, or 15.0 a nm²", "face": "Rh(211)", "about": "Part of a network of reactions for the thermal atomic layer deposition of Rh on itself. The slab was cut from the crystal at rev-vdW-DF2's lattice (a = 3.811 Å), and is 8.4 Å thick, with its lowest 50% of atoms held. It has (111) terraces three atoms wide, between (100) steps. In rev-vdW-DF2's tests of this slab with Cl, CO and an adatom, a finer k-mesh than the energies' moved an energy of adsorption by up to 0.02 eV (1.3%), a wider cell (where the site was the same) by 0.006 eV (0.4%), and more held layers by 0.03 eV (1.7%), where the percentages are of those energies' mean size. The clean slab has no moment in rev-vdW-DF2, but r²SCAN+rVV10 has a magnetic state that is 2 meV an atom lower, which isn't used.", "method": "Plane-wave PAW DFT in our DFT code. rev-vdW-DF2 made the structures and vibrations, from starts that learned potentials proposed, and r²SCAN+rVV10, optB88-vdW and RPBE are single points on those structures. optB88-vdW is close kin to rev-vdW-DF2, so their agreement shows little. RPBE has no dispersion, so it binds large fragments too weakly, to the slab and to each other. A star marks what is adsorbed. Energies are electronic, with no zero-point energy unless they say so. PET-MAD ran with D3 dispersion. The slab is Rh72, with its lowest 36 atoms held, in a cell of 1.07 nm² by 25 Å, with a dipole correction. Its k-mesh is 2×2 shifted for structures and 3×3 for energies, which are extrapolated from a Gaussian smearing of 0.2 eV. Each energy had a search for lower electronic states. rev-vdW-DF2's also tested for a magnet, and the other methods have spin only where it found one. In a bond or a structure the slab's atoms are marked (s) and the layer's (l), and z is from the slab's highest atom under the layer alone. Atoms count as bonded within 1.22 times the sum of their covalent radii plus 0.1 Å, and hollows of different stacking aren't told apart. Wavenumbers are with the slab held still, so by the reduced mass the stretch of a bond to one of its atoms is too low, by up to about half where that atom is much the lighter. The layer is held still too, so the stretch of a heavy atom's bond to one of its light atoms can be several times too low. The layer's copies are spectators, and whatever the equation names is added to them. Every structure has that same count, which stay whole on the slab but are arranged anew, and its energy is taken against the layer alone, as its own search arranged it, which needn't be the lowest way. What is added can squeeze the spectators into the rest of a small cell, which can cost more than on a wide face at this coverage. Only a metal atom that is added, bare or in a complex, may bond to spectators, and not if one of its ligands is their like. Any other bond to one counts as another species, and so as another step. Whether such a layer would form, or last at a process's temperature, isn't tested here. Each reactant and product is at its lowest found, in a cell of its own with the whole layer.", "the_layer_alone_in_rev-vdW-DF2": {"copies_by_their_bonds": {"O to 3 Rh": 10, "O to 2 Rh": 4, "O to 4 Rh": 2}}, "search": "The learned potential PET-MAD began 18 scans and 40 guesses with the bonds half made, tried tops in 64 further arrangements of the spectators, and refined the lowest. DFT tried 2 of its lowest paths, and a lower one may exist. Moves between sites, of the spectators too, are taken to be faster than the step.", "known_errors": ["Against 15 barriers of small molecules on Ru, Rh, Ir and NiAl, derived from measurements (three are those of functionals that match molecular beams, one of them RPBE), the mean absolute error was 0.41 eV (46% of the mean size) in rev-vdW-DF2, 0.50 (55%) in r²SCAN+rVV10, 0.35 (39%) in optB88-vdW and 0.16 (18%) in RPBE. On average rev-vdW-DF2 put the 7 from the gas 0.56 eV (77%) too low, the 5 splittings on the surface 0.29 eV (31%) too low and the 3 recombinations 0.28 eV (22%) too high. In rev-vdW-DF2, 29 differences between them of over 0.2 eV (0.87 on average) were 58% off, and 86% had the right sign. So rev-vdW-DF2 missed our pass mark (0.2 eV and 25%, with differences under 50% off and 85% right in sign). RPBE met it. Trends between faces are barely tested. No measured case had a halogen, a precursor or a large ligand, or was on Mo or a silicide.", "That check is of clean faces. Among spectators only two values were checked, water's binding among O on Ru and CO's barrier to burning among O on Rh (with 0.44 of a layer, against the measured 0.5), and the mean absolute error was 0.18 eV (20% of the mean size) in rev-vdW-DF2, 0.33 (37%) in r²SCAN+rVV10, 0.18 (21%) in optB88-vdW and 0.27 (30%) in RPBE. These are too few for a pass.", "A lower arrangement may exist. A fragment that is no step's reactant has seldom had such a start.", "Of 161 random states and tops on covered faces, a search twice as long from another seed found one lower by over 0.1 eV for 29 (18%), by 1.12 eV at most, and only a higher one for 25. It found one for 1 of the 2 that had none.", "In 14 random cases with no spin in the narrower cells, VASP's r²SCAN+rVV10 gave the saddles' heights over their two ends within 0.008 eV of this program's on average (1.0% of their mean size), and 0.04 eV at worst."], "outcome": "The top is a saddle that was converged on DFT's forces, with a negative curvature along its mode. DFT relaxations from its two sides gave the structures before and after it. Those could stop at 0.05 eV/Å, so either may be a shelf and no true minimum.", "top_above_the_reactants_eV": {"covered": {"rev-vdW-DF2": 2.5, "r²SCAN+rVV10": 2.32, "optB88-vdW": 2.67, "RPBE": 3.21, "range": "0.89 eV, 33% of their mean size (0.35 eV without RPBE)"}, "clean": {"rev-vdW-DF2": 0.61, "r²SCAN+rVV10": 0.68, "optB88-vdW": 0.59, "RPBE": 0.57}}, "top_above_the_free_molecule_eV": {"covered": {"rev-vdW-DF2": 2.27, "r²SCAN+rVV10": 2.02, "optB88-vdW": 2.34, "RPBE": 3.3, "range": "1.28 eV, 52% of their mean size (0.32 eV without RPBE)", "signs": "agree"}, "clean": {"rev-vdW-DF2": -0.08, "r²SCAN+rVV10": -0.37, "optB88-vdW": -0.02, "RPBE": 0.94}}, "top_above_the_products_eV": {"covered": {"rev-vdW-DF2": 0.58, "r²SCAN+rVV10": 0.59, "optB88-vdW": 0.57, "RPBE": 0.63, "range": "0.06 eV, 10% of their mean size (0.02 eV without RPBE)"}, "clean": {"rev-vdW-DF2": 1.23, "r²SCAN+rVV10": 1.14, "optB88-vdW": 1.29, "RPBE": 1.63}}, "reaction_energy_eV": {"covered": {"rev-vdW-DF2": 1.92, "r²SCAN+rVV10": 1.73, "optB88-vdW": 2.1, "RPBE": 2.58, "range": "0.85 eV, 41% of their mean size (0.37 eV without RPBE)", "signs": "agree"}, "clean": {"rev-vdW-DF2": -0.62, "r²SCAN+rVV10": -0.47, "optB88-vdW": -0.7, "RPBE": -1.05}}, "rise_of_the_top_from_the_clean_face_eV": {"rev-vdW-DF2": 2.35, "r²SCAN+rVV10": 2.38, "optB88-vdW": 2.37, "RPBE": 2.36, "range": "0.03 eV, 1% of their mean size (0.03 eV without RPBE)", "signs": "agree"}, "rates": {"about": "By transition-state theory, at kT/h over the highest in free energy of the top and the two sides, with no tunnelling, diffusion or count of equivalent paths. Where two fragments meet, a constant is per site, and is to be multiplied by both coverages. The adsorbate's atoms vibrate harmonically on a rigid slab, with imaginary modes and those under 50 cm⁻¹ raised to that, which understates the entropy of what is loosely bound. They leave out the layer's own vibrations and the entropy of its arrangements.", "°C": [200, 300, 400], "forward": {"rev-vdW-DF2_zero_point_change_to_the_top_eV": -0.06, "rev-vdW-DF2_prefactor_over_the_top_at_300_°C_per_s": "2.7e+10", "log10_rate_constant_per_s": {"rev-vdW-DF2": [-15.6, -11.1, -7.9], "r²SCAN+rVV10": [-13.6, -9.4, -6.5], "optB88-vdW": [-17.3, -12.5, -9.1], "RPBE": [-23.2, -17.3, -13.2], "range": [9.6, 7.9, 6.7], "range_without_RPBE": [3.7, 3.1, 2.6]}}, "backward": {"rev-vdW-DF2_zero_point_change_to_the_top_eV": -0.04, "rev-vdW-DF2_prefactor_over_the_top_at_300_°C_per_s": "4.6e+12", "log10_rate_constant_per_s": {"rev-vdW-DF2": [6.8, 7.9, 8.6], "r²SCAN+rVV10": [6.8, 7.8, 8.6], "optB88-vdW": [7.0, 8.0, 8.7], "RPBE": [6.3, 7.5, 8.3], "range": [0.7, 0.5, 0.4], "range_without_RPBE": [0.2, 0.2, 0.1]}}, "from_the_gas": {"about": "Of an ideal gas that is trapped at every collision, and then either leaves or takes this step, on 15 sites a nm². It assumes a free way to where the path begins, which may be a ready hole in the layer, so the real chance may be orders of magnitude lower.", "collisions_per_site_and_s_at_10_Pa": [12000.0, 11000.0, 10000.0], "log10_chance_per_collision_if_the_way_in_is_free": {"rev-vdW-DF2": [-27.6, -23.3, -20.3], "r²SCAN+rVV10": [-24.9, -21.1, -18.4], "optB88-vdW": [-28.4, -24.0, -20.9], "RPBE": [-38.6, -32.4, -28.0], "range": [13.7, 11.3, 9.6], "range_without_RPBE": [3.5, 2.9, 2.5]}}}, "in_rev-vdW-DF2": {"apart": {"CO2*": "it lies clear of the slab", "CO*": "C to 2 Rh", "O*": "O to 3 Rh"}, "along_the_path": {"before": {"eV_against_the_top_on_the_structures_mesh": -1.89, "parting_C2–O3_Å": 1.17, "bonded": "it lies clear of the slab"}, "top": {"eV_against_the_top_on_the_structures_mesh": 0.0, "parting_C2–O3_Å": 1.55, "bonded": "C to 2 Rh; O to 3 Rh"}, "after": {"eV_against_the_top_on_the_structures_mesh": -0.58, "parting_C2–O3_Å": 2.58, "bonded": "C to 2 Rh; O to 3 Rh"}}, "at_the_top": {"bonds_to_the_slab_Å": {"C2–Rh(s)": [2.15, 2.15], "O3–Rh(s)": [2.08, 2.08, 2.13]}, "own_bonds_Å": {"O1–C2": 1.18, "C2–O3": 1.55}, "bader_charge_e": -0.68, "bader_charges_e": {"O1": -1.02, "C2": 1.15, "O3": -0.8}, "work_function_eV": {"the_layer_alone": 6.7, "with_it": 7.17}, "wavenumbers_cm-1": "282i 163 170 298 357 412 426 628 1786", "to_the_nearest_spectators_Å": ["O3–O(l) 2.69", "O3–O(l) 2.69", "C2–O(l) 2.69"], "structure_Å": "O1 0.00 0.00 1.75; C2 -0.24 -0.30 0.64; O3 0.42 0.51 -0.51; Rh(s) -2.13 -0.55 -0.35; Rh(s) -0.11 -2.20 -0.35; Rh(s) -0.88 1.05 -2.04; Rh(s) 1.21 -0.65 -2.04; Rh(s) 1.70 2.08 -1.15; O(l) 2.56 -1.11 -0.70; O(l) -1.60 2.28 -0.70; O(l) 1.25 -2.52 0.92"}}, "notes": ["CO2* is bound differently on the clean face (O to 1 Rh; C to 3 Rh; O to 2 Rh), so the two faces' values are of unlike states."], "notes_on_the_results": {"doubts": ["CO2*, with the layer, moves an atom of the slab by about 0.76 Å, so it doesn't simply lie on the face as that was cut.", "In rev-vdW-DF2 2 of 5 starts of CO* didn't stay as they were. The lowest of those moved an atom of the surface by 1.9 Å, 0.64 eV above the given state."]}, "run_times": ["a search for a fragment's layers with the learned potential PET-MAD (97 atoms): 5,657 s on 16 vCPUs (AMD EPYC).", "anneals by molecular dynamics, and relaxations with a learned potential, and not DFT (88 atoms): 49 s on one shared H100.", "relaxations with a learned potential, and not DFT (88 atoms): 1 s on one shared H100.", "rev-vdW-DF2 relaxation of a slab in our DFT code, 5 runs (88 atoms): 73 to 171 s each on 16 vCPUs (AMD EPYC, Intel Xeon).", "rev-vdW-DF2 single point on a slab in our DFT code, with a search for lower electronic states, 3 runs (88 to 91 atoms): 33 to 1,898 s each on 16 vCPUs (AMD EPYC, Intel Xeon).", "a search for a fragment's poses with the learned potential PET-MAD (75 atoms): 389 s on 16 vCPUs (AMD EPYC).", "a search for a step's saddles with the learned potential PET-MAD, 2 runs (75 to 91 atoms): 442 to 1,490 s each on 16 vCPUs (AMD EPYC).", "a search for a fragment's poses among spectators with the learned potential PET-MAD (91 atoms): 627 s on 16 vCPUs (Intel Xeon).", "rev-vdW-DF2 search for a saddle and its ends in our DFT code, with the learned potential PET-MAD choosing the steps (91 atoms): 3,433 s on 16 vCPUs (Intel Xeon).", "r²SCAN+rVV10 single point on a slab in our DFT code, with a search for lower electronic states, 2 runs (88 to 91 atoms): 266 to 369 s each on 16 vCPUs (AMD EPYC).", "optB88-vdW single point on a slab in our DFT code, with a search for lower electronic states, 2 runs (88 to 91 atoms): 50 to 62 s each on 16 vCPUs (AMD EPYC).", "RPBE single point on a slab in our DFT code, with a search for lower electronic states, 2 runs (88 to 91 atoms): 59 to 64 s each on 16 vCPUs (AMD EPYC, Intel Xeon).", "rev-vdW-DF2 force constants of an adsorbate by finite differences in our DFT code (91 atoms): 469 s on 16 vCPUs (Intel Xeon)."]}